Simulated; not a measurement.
{"formula": "LaFeIrO6", "space_group": "P312", "property": "magnetic ground state among collinear orders", "method": {"name": "r²SCAN+U (U = 2.5 eV on Fe)", "program": "dft", "known_error": "On oxides and halides with a U in our tests, it told rightly whether a magnet has a net moment or is an antiferromagnet in 158 of 184, missed measured ordered moments by 0.3 μB on average, and gave an order to 10 of 11 that really have none. Its competing phases and elements may have used one too. Put on one zero, their energies agreed within 0.13 meV per atom in nine of ten, but about one magnetic run in fifty ended in another state."}, "notes": ["The moments are spins alone, and a site's is that within a sphere whose radius is about 0.4 of its atom's shortest bond. That holds only a third to three quarters of a 4d or 5d ion's spin.", "The values with spin–orbit coupling rest on a further run, with no atom moved and the spins started along c. All the others leave it out.", "The magnetic orders were compared without spin–orbit coupling, which is strong on Ir, and can change which is lowest."], "caution": "Some of these results are doubtful; see the notes after them.", "structure": {"cell": {"a": 5.201, "c": 5.139}, "sites": [["La", "1a", 0, 0, 0], ["Fe", "1d", "1/3", "2/3", 0.5], ["Ir", "1f", "2/3", "1/3", 0.5], ["O", "6l", -0.0116, 0.3651, 0.7093]], "relaxed_in": "r²SCAN+U (U = 2.5 eV on Fe)", "starting_structure": "a guess, made by putting other elements into another crystal's structure, and relaxing or resizing it with learned potentials"}, "values": {"magnetic_order": "antiferromagnetic", "kind_of_order_is_decided_in_this_method": true, "net_moment_μB_per_formula_unit": 0.0, "site_moments_μB": {"Fe": [3.93, -3.93], "Ir": [1.12, -1.12], "O": [0.08, -0.08]}, "with_spin_orbit": {"sizes_of_spin_moments_μB": {"Fe": 3.93, "Ir": 1.05}}, "without_it_on_the_same_k_points": {"sizes_of_spin_moments_μB": {"Fe": 3.93, "Ir": 1.12}}, "list_of_orders": [{"order": "the ground state's order (spins opposed in all of the Fe–Ir pairs at 3.00 Å, 1/4 of the Fe–Fe pairs at 5.19 Å and 1/3 of the Fe–Ir pairs at 6.00 Å)", "energy_meV_per_magnetic_atom": -66}, {"order": "Fe opposed to Ir (spins opposed in all of the Fe–Ir pairs at 3.00 Å, none of the Fe–Fe pairs at 5.19 Å and all of the Fe–Ir pairs at 6.00 Å)", "energy_meV_per_magnetic_atom": -59}, {"order": "spins opposed in 2/3 of the Fe–Ir pairs at 3.00 Å, 3/4 of the Fe–Fe pairs at 5.19 Å and 2/9 of the Fe–Ir pairs at 6.00 Å", "energy_meV_per_magnetic_atom": -58}, {"order": "parallel spins", "energy_meV_per_magnetic_atom": 0}]}, "ground_state": {"method": "r²SCAN+U", "program": "dft", "energy_above_hull_meV_per_atom": 10}, "notes_on_the_results": {"notes": ["By their coarse meshes of k-points, the list's energies can be several meV off.", "Spins are opposed in all of the Fe–Ir pairs at 3.00 Å.", "This is the lowest state found from 15 collinear starts. The list's distances and energies, per Fe or Ir atom, are from rougher runs with fewer k-points, on the structure relaxed from parallel spins. With the two compared states relaxed and with the full k-points, this state lies 76 meV per Fe or Ir atom below parallel spins. The list leaves out further states, from −58 up.", "The crystal has moments on Ir, which has no U, and in our tests on such compounds the gap in r²SCAN+U was typically a third of HSE06's."]}}